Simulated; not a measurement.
{"formula": "C24H12", "space_group": "P2_1/c", "property": "Bader charges", "method": {"name": "r²SCAN+rVV10, with Bader's analysis of the density", "program": "our DFT code", "known_error": "In our tests on over 100 crystals, our DFT code's and VASP's mean charges of an element differed by 0.01 e in the median, and by about 0.3 e at most, in perchlorates, where our DFT code's match a calculation with all the electrons."}, "notes": ["A Bader charge is not an oxidation state: in a salt it's usually smaller, and in an alloy it also counts how the atoms share the space.", "Our own script averages the atoms' charges, and gives any maximum of the density on a bond between two like atoms of a non-metal or metalloid to those atoms.", "The remaining notes are on the crystal's structure and ground state.", "In a crystal of molecules, the gap in r²SCAN+rVV10 was typically 35 to 45% narrower than by G₀W₀ in our tests."], "caution": "The crystal's structure or ground state is in some doubt; see the notes after the results.", "structure": {"cell": {"a": 9.894, "b": 4.621, "c": 15.777, "beta": 110.19}, "sites": [["C", "4e", 0.0201, 0.2083, 0.4395], ["C", "4e", 0.0401, 0.0818, 0.8795], ["C", "4e", 0.0825, 0.0436, 0.1857], ["C", "4e", 0.1212, 0.627, 0.0665], ["C", "4e", 0.1414, 0.0809, 0.5058], ["C", "4e", 0.1822, 0.0074, 0.8857], ["C", "4e", 0.2188, 0.5377, 0.6923], ["C", "4e", 0.2421, 0.7529, 0.1332], ["C", "4e", 0.2824, 0.161, 0.5113], ["C", "4e", 0.299, 0.1338, 0.9488], ["C", "4e", 0.3819, 0.6663, 0.138], ["C", "4e", 0.4016, 0.0337, 0.5792], ["H", "4e", 0.0666, 0.2058, 0.231], ["H", "4e", 0.1966, 0.6521, 0.339], ["H", "4e", 0.3114, 0.0608, 0.2428], ["H", "4e", 0.4069, 0.0777, 0.9517], ["H", "4e", 0.4737, 0.7661, 0.189], ["H", "4e", 0.5096, 0.0959, 0.5834]], "relaxed_in": "r²SCAN+rVV10", "starting_structure": "a measured one from the Crystallography Open Database"}, "values": {"mean_charges_e": {"C": -0.02, "H": 0.05}, "mean_basin_volumes_Å3": {"C": 10.4, "H": 7.1}}, "ground_state": {"method": "r²SCAN+rVV10", "program": "our DFT code", "energy_above_hull_meV_per_atom": 115, "magnetic_order": "none"}, "notes_on_the_results": {"notes": ["The remaining notes are on the crystal's structure and ground state.", "Its volume ends 5% smaller than in the measured structure from which it began. The calculation leaves out thermal and zero-point expansion.", "Learned potentials relaxed some other structures of this formula and put them higher, and DFT didn't calculate them, so one may still be lower."]}, "run_times": {"this_property": ["Our DFT code, r²SCAN+rVV10 single point with Bader charges (72 atoms, 60 k-points): 29 s on 16 vCPUs (AMD EPYC)."]}}